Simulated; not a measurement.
{"formula": "RuRhCuSi", "space_group": "F-43m", "property": "plasma frequency and Fermi velocity", "method": {"name": "r²SCAN", "program": "The DFT code and BoltzTraP2 26.3.1", "known_error": "In our tests on 28 metals, its plasma frequencies missed the measured ones by 13% in the median and were mostly too high, most of all in the magnets Fe and FeSn, at 1.7 and 2.6 times the measured."}, "notes": ["BoltzTraP2 interpolated the bands from 145 irreducible k-points. The sums over the Fermi surface are at 300 K, without spin–orbit coupling. The plasma frequency is Drude's, unscreened. All electrons are taken to have one mean free path λ, which isn't calculated. Correlations that make electrons heavier are left out."], "structure": {"cell": {"a": 5.838}, "sites": [["Ru", "4a", 0, 0, 0], ["Rh", "4b", 0.5, 0.5, 0.5], ["Cu", "4c", 0.25, 0.25, 0.25], ["Si", "4d", 0.75, 0.75, 0.75]], "relaxed_in": "r²SCAN", "starting_structure": "a calculated one from the Alexandria database"}, "values": {"plasma_frequency_eV": 5.74, "rms_fermi_velocity_1e5_m_per_s": 3.78, "resistivity_times_mean_free_path_1e-16_ohm_m2": 6.7}, "ground_state": {"method": "r²SCAN", "program": "dft", "energy_above_hull_meV_per_atom": 77, "magnetic_order": "none"}, "notes_on_the_results": {"notes": ["On their own k-mesh, these sums have 1.09 states per eV and atom at the Fermi level."]}, "run_times": {"this_property": ["r²SCAN single point with band energies, 3 runs (4 atoms, 1,024 k-points): from 5 s (bands at 56 k-points) to 14 s (bands at 320 k-points) on 4 vCPUs (AMD EPYC), summing to 25 s.", "BoltzTraP2, band interpolation and Boltzmann transport, 2 runs (4 atoms, 6 bands): 12 s (56 irreducible k-points) and 13 s (145 irreducible k-points) on 4 vCPUs (AMD EPYC).", "Together these used 3.3 vCPU-minutes."]}}